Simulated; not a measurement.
{"formula": "FeCo4", "space_group": "R-3m", "property": "optical response and colour of a metal", "method": {"name": "r²SCAN", "program": "dft", "known_error": "In our tests on 21 metals, its reflectance near 633 nm missed the measured one by 4 percentage points in the median, but by 19 to 28 in copper, TiN and AuAl₂, and in an earlier test by 38 in VN."}, "notes": ["The spectrum is that of independent particles, without local fields or spin–orbit coupling. The free electrons' damping isn't calculated, but taken as 0.1 eV. The transitions between bands are smeared by 0.1 eV, and their lifetimes, which would smooth peaks and dips, are left out.", "A reflectance is a flat surface's at normal incidence, and the colour is that of its mirror reflection in daylight. They and ε are means over polarisations. The film is free-standing and has that mean ε, and the sunlight is AM1.5G. The sphere is far smaller than the wavelength, and a value for a range is a mean over photon energy. The dip is the lowest clear local minimum from 390 to 750 nm, and its place is only rough.", "These are the figures of the magnetic order that is given, and can change much with that order. The plasma energy and colour can be far off if the moments are false.", "The lowest plasmon is taken as the first energy at which ε₁ rises through zero with an ε₂ under 2, or under 5 if that zero is sharp. The strongest peak of energy loss can lie far higher. Over 8 eV ε₁ often grazes zero, so the plasmon can be many eV wide, and another zero could have counted. Its energy hasn't been tested against measurement.", "The remaining notes are on the crystal's structure and ground state.", "r²SCAN puts the magnetic metals Cr, Fe and Co too low in energy beside many of their compounds, so one that has been made can seem unstable, most of all where that element is among its competing phases.", "r²SCAN can give a metal moments that are too large, or that the real one lacks, and can choose the wrong order."], "structure": {"cell": {"a": 3.981, "c": 12.191}, "sites": [["Fe", "3a", 0, 0, 0], ["Co", "6c", 0, 0, 0.1979], ["Co", "6c", 0, 0, 0.4003]], "relaxed_in": "r²SCAN", "starting_structure": "a calculated one from the Alexandria database"}, "values": {"unscreened_plasma_energy_of_free_electrons_eV": 7.49, "polarisation_of_plasmon_and_onset": "none, as they are those of the mean ε", "lowest_plasmon_eV": 15.51, "interband_onset_eV": null, "reflectance_percent": {"450 nm": 54, "550 nm": 50, "633 nm": 50, "650 nm": 51}, "permittivity_at_633_nm": {"ε1": -1.9, "ε2": 13}, "dip_in_reflectance": {"wavelength_nm": 600, "reflectance_percent": 49}, "interband_ε2": {"0.5 eV": 71, "0.75 eV": 30, "1 eV": 16, "1.25 eV": 11, "1.5 eV": 8.8, "2 eV": 13, "3 eV": 18, "5 eV": 4.5}, "plasmonic_quality_−ε1/ε2_at_633_nm": 0.15, "colour_CIELAB": {"L*": 76, "a*": 1, "b*": -4, "C*": 4}, "sunlight_absorbed_by_an_opaque_piece_percent": 31, "daylight_through_a_10_nm_film_percent": 28, "width_of_hyperbolic_range_eV": 0.0, "absorption_of_a_small_sphere_in_water_um2_per_um3": {"400 to 700 nm": 15, "700 to 1350 nm": 4.9}, "mean_interband_ε2_from_800_to_2500_nm": 23}, "ground_state": {"method": "r²SCAN", "program": "dft", "energy_above_hull_meV_per_atom": 9, "magnetic_order": "ferromagnetic"}, "notes_on_the_results": {"notes": ["The free electrons' plasma energy is 7.49 eV (7.5 across c and 7.6 along c). The mean ε₁ first rises through zero at 2.09 eV, but with an ε₂ of 15 that is too damped to count as a plasmon. The lowest zero that is sharp, or has little loss, is the plasmon at 15.51 eV. By axis, the lowest plasmons are: 6.68 eV (a zero at 2.07 eV is too damped) across c and none under 8 eV (a zero at 2.12 eV is too damped) along c.", "Up to 8 eV, the mean ε₂ of the transitions between bands has local peaks of 19 at 2.8 eV and 7.5 at 7.2 eV. It is already over 1 at 0.3 eV, the lowest energy that is looked at, so no onset is given. A clear window, in which it stays under 1 just above the plasmon, is looked for only where the plasmon lies under 5 eV.", "At 633 nm, depending on the polarisation, it reflects 49% across c and 51% along c, a contrast of 2 points.", "Between 0.5 and 5 eV, a small sphere of it in water absorbs with its most prominent peak at 1.84 eV, where its cross-section for each volume is 17 μm² per μm³ and ε is −3.8 + 12i for the polarisation that absorbs most. By 5 eV that cross-section has risen further, to 107. The sphere's plasmon needs ε₁ near −3.5 and a small ε₂.", "From 2.38 eV to 2.63 eV, ε₁ is negative for one polarisation and positive for another. But to count as hyperbolic it has to be larger in size than ε₂ in both, and no such range is 0.05 eV wide. Within that stretch it comes nearest at 2.52 eV, where ε is 0.65 + 18i across c and −0.33 + 18i along c."]}, "run_times": {"this_property": ["r²SCAN single point with independent-particle optics (5 atoms, 1,600 k-points, 94 bands, k·p interpolation between the k-points, spin-polarised): 2.8 min on 4 vCPUs (AMD EPYC)."]}}